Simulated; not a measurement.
{"title": "The resistivity that dilute Zn adds to Ir", "method": "Plane-wave PAW DFT in our DFT code, at 570 eV with a Fermi–Dirac smearing of 0.1 eV. In a small cell of 64 sites, r²SCAN relaxed each defect from one or more shaken starts with no symmetry, and the lowest end was searched for lower electronic and magnetic states in each functional but LAK, which is run without spin, and only where r²SCAN finds no moment. A moment that gains under 0.01 eV is dropped. That form, and up to two within 0.2 eV of it, were then relaxed with their symmetry held in a large cell of 216 sites at the crystal's own lattice, which chose between them. The resistivity is that of a lone defect in the infinite metal, to all orders in the large cell's self-consistent potential (on 4×4×4 k-points), and is averaged over its equivalent sites and orientations. One at.% is one defect for each 100 of the crystal's atoms. PBEsol, RPBE and LAK take the same structure, scaled to their own volume of the crystal. It's the cold, dilute limit, with no phonons, clusters or Kondo effect, and with no spin–orbit coupling unless that is named.", "our tests": "In our r²SCAN tests on about ten symmetric defects in six good metals, a denser mesh or a smearing of 0.04 eV changed the resistivity by at most 2%, and a cell of half the size by at most 4% (or 5% for one very weak scatterer). On 28 impurities' places, about twice as many fresh starts of the same kinds found nothing lower by more than about 0.01 eV, but other kinds of start often did. The functionals' spread is no bound on the error. Where H, B, C, N, O, F, P, S, Cl or Ar stands for a host atom, it was also searched from farther off that site. That found a lower form or pair at about one site in five, as their records say. Other guests had that search only in a few roomy hosts. About 600 of the searched sites also had a wider search in VASP, which led to a still lower form or pair at about 4% of them, so some of the rest probably have one too.", "lab check": "This method passed its lab check on elemental metals. The main method differed from the measured residual resistivities of 67 solutes and vacancies, in 12 elemental metals, by 30% on average, where our limit for passing is 35%. The 6 vacancies were off by a factor of 1.6 on average (5 too high), and the 12 solutes in cobalt by a factor of 1.6 on average (11 too low). The worst was a magnetic solute, too low by a factor of 4.9 in r²SCAN, but within a quarter in three other functionals. The main method differed from 6 less certain values, among them Ru's only two, by a factor of 2.3 on average. We found no measurement for Rh, Ir or a compound.", "host": {"formula": "Ir", "structure": "fcc", "space group": "Fm-3m (225)", "a, b and c in r²SCAN, Å": [3.846, 3.846, 3.846]}, "defects": [{"defect": "Zn on the Ir site", "the added resistivity in the dilute limit, in µΩ·cm per at.%, as a mean over directions": {"r²SCAN": 3.93, "PBEsol": 3.9, "RPBE": 3.93, "LAK": 4.03}, "the methods' range, as % of their mean": 3, "that resistivity from the small cell, in r²SCAN": {"relaxed": 3.94, "with the host's atoms left on their sites": 3.92, "relaxed, with spin–orbit coupling": 4.53}, "the relaxed defect, in r²SCAN": {"nearest atoms' distances from it, Å (and those of their sites in the perfect crystal)": ["12 Ir at 2.72 (2.72)"], "largest move of a host atom, Å": 0.02, "swelling of the crystal at a fixed number of sites, Å³, from the stress": -0.6, "Bader charge, e": 0.7}, "search": {"starts": 1}}], "series": ["The resistivity of Zn in place of an atom in conductors for wiring", "The resistivity of foreign atoms on the Ir site of Ir"], "structures, in r²SCAN": {"crystal": {"primitive vectors, Å": [[0.0, 1.9228, 1.9228], [1.9228, 0.0, 1.9228], [1.9228, 1.9228, 0.0]], "atoms, Å": ["Ir 0 0 0"], "supercell, in primitive vectors": [[6, 0, 0], [0, 6, 0], [0, 0, 6]]}, "Zn on the Ir site": {"place in the crystal, Å": [0.0, 0.0, 0.0], "nearest atoms, from there": ["Zn 0 0 0", "Ir 1.925 1.925 0", "Ir -1.925 -1.925 0", "Ir 1.925 0 1.925", "Ir 0 -1.925 1.925", "Ir -1.925 0 -1.925", "Ir 0 1.925 -1.925", "Ir 0 1.925 1.925", "Ir -1.925 0 1.925", "Ir -1.925 1.925 0", "Ir 0 -1.925 -1.925", "Ir 1.925 0 -1.925", "Ir 1.925 -1.925 0", "Ir 0 0 3.83", "Ir 0 3.83 0", "Ir -3.83 0 0", "Ir 3.83 0 0", "Ir 0 -3.83 0", "Ir 0 0 -3.83"]}}, "run_times": ["r²SCAN relaxation of the perfect crystal in our DFT code (1 atoms): 4 s on 8 vCPUs (AMD EPYC).", "r²SCAN relaxations from several starts, without symmetry, in our DFT code (64 atoms): 830 s on 16 vCPUs (AMD EPYC).", "r²SCAN search for lower electronic states in our DFT code (64 atoms): 342 s on 16 vCPUs (AMD EPYC).", "PBEsol stresses of the perfect crystal, for its volume, in our DFT code (1 atoms): 7 s on 8 vCPUs (AMD EPYC).", "PBEsol search for lower electronic states in our DFT code (64 atoms): 155 s on 16 vCPUs (AMD EPYC).", "RPBE stresses of the perfect crystal, for its volume, in our DFT code (1 atoms): 7 s on 8 vCPUs (AMD EPYC).", "RPBE search for lower electronic states in our DFT code (64 atoms): 184 s on 16 vCPUs (AMD EPYC).", "r²SCAN relaxation in our DFT code (216 atoms): 127 s on 16 vCPUs (AMD EPYC).", "r²SCAN residual resistivity in our DFT code, 3 runs (64 to 216 atoms): 72 to 439 s each on 16 vCPUs (AMD EPYC).", "PBEsol residual resistivity in our DFT code (216 atoms): 294 s on 16 vCPUs (AMD EPYC).", "RPBE residual resistivity in our DFT code (216 atoms): 297 s on 16 vCPUs (AMD EPYC).", "LAK stresses of the perfect crystal, for its volume, in our DFT code (1 atoms): 8 s on 8 vCPUs (AMD EPYC).", "LAK residual resistivity in our DFT code (216 atoms): 1,285 s on 16 vCPUs (Intel Xeon).", "r²SCAN+SOC residual resistivity in our DFT code (64 atoms): 233 s on 16 vCPUs (AMD EPYC).", "r²SCAN single point on the perfect supercell in our DFT code, 2 runs (64 to 216 atoms): 8 to 52 s each on 16 vCPUs (AMD EPYC).", "PBEsol single point on the perfect supercell in our DFT code (216 atoms): 41 s on 16 vCPUs (AMD EPYC).", "RPBE single point on the perfect supercell in our DFT code (216 atoms): 55 s on 16 vCPUs (AMD EPYC).", "r²SCAN stresses of the perfect crystal, for its volume, in our DFT code (1 atoms): 6 s on 8 vCPUs (AMD EPYC)."]}